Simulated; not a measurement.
{"formula": "C9H12OS5", "space_group": "P-1", "property": "band gap under pressure", "method": {"name": "r²SCAN+rVV10, from cells of slightly less and more volume with the shape and atoms relaxed, at 0 K", "program": "dft", "known_error": "In our tests of r²SCAN on nine mostly stiff crystals without moments, the gap's dE/d ln V was on average 1.0 eV from the measured one and its dE/dP 7 meV per GPa, though a soft crystal's error per GPa can be many times that."}, "notes": ["Its molecules, chains or layers are only weakly bound to one another, so the modulus, and any slope per GPa, is rough.", "The remaining notes are on the crystal's structure and ground state.", "In a crystal of molecules, the gap in r²SCAN+rVV10 was typically 35 to 45% narrower than by G₀W₀ in our tests."], "structure": {"cell": {"a": 8.248, "b": 8.619, "c": 9.791, "alpha": 98.38, "beta": 106.61, "gamma": 113.12}, "sites": [["C", "2i", 0.017, 0.3284, 0.1303], ["C", "2i", 0.1125, 0.9875, 0.3073], ["C", "2i", 0.1806, 0.7677, 0.871], ["C", "2i", 0.2136, 0.8801, 0.3457], ["C", "2i", 0.2248, 0.3266, 0.8599], ["C", "2i", 0.2218, 0.3064, 0.0103], ["C", "2i", 0.3308, 0.6878, 0.4917], ["C", "2i", 0.341, 0.8608, 0.2925], ["C", "2i", 0.4072, 0.9381, 0.1802], ["H", "2i", 0.051, 0.4645, 0.1274], ["H", "2i", 0.1194, 0.335, 0.2349], ["H", "2i", 0.1229, 0.0235, 0.2069], ["H", "2i", 0.1487, 0.4007, 0.8211], ["H", "2i", 0.1731, 0.1082, 0.3992], ["H", "2i", 0.188, 0.7006, 0.7707], ["H", "2i", 0.2133, 0.9032, 0.8696], ["H", "2i", 0.2853, 0.2212, 0.0447], ["H", "2i", 0.3074, 0.4374, 0.092], ["H", "2i", 0.3349, 1.0133, 0.1387], ["H", "2i", 0.3719, 0.4018, 0.8703], ["H", "2i", 0.4403, 0.9725, 0.7689], ["O", "2i", 0.0318, 0.2359, 0.006], ["S", "2i", 0.1358, 0.1246, 0.7143], ["S", "2i", 0.1671, 0.7692, 0.4763], ["S", "2i", 0.3747, 0.7737, 0.0204], ["S", "2i", 0.3699, 0.5762, 0.6104], ["S", "2i", 0.4442, 0.7354, 0.3683]], "relaxed_in": "r²SCAN+rVV10", "starting_structure": "a measured one from the Crystallography Open Database"}, "values": {"gap_slope_with_pressure_meV_per_GPa": -164, "gap_slope_with_log_volume_eV": 1.93, "least_direct_gap_slope_with_log_volume_eV": 1.41, "hydrostatic_bulk_modulus_GPa": 11.8}, "ground_state": {"method": "r²SCAN+rVV10", "program": "dft", "energy_above_hull_meV_per_atom": 168, "band_gap_eV": 2.25, "magnetic_order": "none"}, "notes_on_the_results": {"notes": ["With 2% less and more volume (steps of 0.02 in ln V), and the shape and atoms relaxed, the pressure changes by +0.26 and −0.21 GPa, which is a bulk modulus of 11.8 GPa. Each 1% of volume changes a by 0.18%, b by 0.53% and c by 0.23%, and the angles too.", "The r²SCAN+rVV10 gap changes by −39 meV when squeezed and by +38 meV when stretched, so dE/d ln V is 1.93 eV and dE/dP is −164.1 meV per GPa.", "The least direct gap changes by −29 meV when squeezed and by +27 meV when stretched, so its dE/d ln V is 1.41 eV and its dE/dP is −119.7 meV per GPa.", "The remaining notes are on the crystal's structure and ground state.", "Its volume ends 6% smaller than in the measured structure from which it began. The calculation leaves out thermal and zero-point expansion."]}, "run_times": {"this_property": ["r²SCAN+rVV10 relaxation in a fixed cell, 11 runs (54 atoms, 72 k-points): from 21 s (1 step) to 2.5 min (10 steps) on 16 vCPUs, summing to 13 min.", "r²SCAN+rVV10 single point with band energies, 3 runs (54 atoms, 3×3×3 k-mesh): from 19 s (bands at 53 k-points) to 31 s (bands at 65 k-points) on 16 vCPUs (Intel Xeon), summing to 77 s.", "Together these used 3.9 vCPU-hours."]}}